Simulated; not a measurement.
{"formula": "La4Cu3Ag", "space_group": "Pmm2", "property": "relaxed structure and formation energy", "method": {"name": "r²SCAN", "program": "dft", "known_error": "On alloys and other crystals with few anions or none in our tests, it missed measured formation enthalpies by 0.05 eV per atom and volumes by 1.5% on average. Its competing phases and elements may have used any of our builds. Put on one zero, their energies agreed within 0.13 meV per atom in nine of ten, but about one magnetic run in fifty ended in another state."}, "notes": ["A learned potential took the relaxation's first steps, and DFT finished it. No distortion of lower symmetry was looked for, except any that an order of spins or orbitals brings, so the crystal may be unstable against one.", "The hull is built from a list of measured and predicted phases of these elements, in the same method. Most of those were relaxed by a learned potential and then loosely by DFT, which in a few left the potential's cell as it was.", "In our tests the cohesive energies of 22 transition metals missed by 0.4 eV per atom on average, and a compound carries its elements' errors in proportion.", "The states at the Fermi level are averaged over about 0.1 eV.", "A label such as La1 counts that element's sites, in the structure's order.", "The formation energy is relative to double hcp La, fcc Cu and fcc Ag.", "Our list of phases has no other structure of this formula, so none was compared."], "caution": "Some of these results are doubtful; see the notes after them.", "values": {"formation_energy_eV_per_atom": -0.165, "energy_above_hull_meV_per_atom": 24, "cohesive_energy_eV_per_atom": 3.95, "band_gap_eV": 0.0, "states_at_fermi_level_per_eV_per_atom": 0.76, "unenhanced_sommerfeld_coefficient_mJ_per_K2_per_mol_of_atoms": 1.8, "density_g_per_cm3": 6.83, "volume_Å3_per_atom": 25.95, "magnetic_order": "ferromagnetic", "kind_of_order_is_decided_in_this_method": false, "net_moment_μB_per_formula_unit": 0.64, "dimensions_of_bonding": 3, "is_polar": true, "nearest_neighbours_Å": {"Cu–Cu": 2.69, "Cu–Ag": 2.77, "La–Cu": 2.94}, "neighbours": {"La1": "3 Cu (2 at 3.09 and 1 at 3.22 Å), 4 Ag at 3.22 Å and 8 La (4 at 3.95, 2 at 3.97 and 2 at 4.09 Å)", "La2": "5 Cu (1 at 3.08 and 4 at 3.24 Å), 2 Ag at 3.12 Å and 8 La (4 at 3.83, 2 at 3.97 and 2 at 4.09 Å)", "La3": "7 Cu (2 at 2.98, 1 at 3.13 and 4 at 3.22 Å) and 6 La (2 at 3.77 and 4 at 3.83 Å)", "La4": "6 Cu (2 at 2.94 and 4 at 3.21 Å), 1 Ag at 3.27 Å and 6 La (2 at 3.77 and 4 at 3.95 Å)", "Cu1 and Cu2": "2 Cu at 2.69 Å and 7 La at 2.94 to 3.22 Å", "Cu3": "2 Ag at 2.77 Å (116° apart) and 7 La (2 at 3.09, 1 at 3.13 and 4 at 3.24 Å)", "Ag": "2 Cu at 2.77 Å (116° apart) and 7 La (2 at 3.12, 4 at 3.22 and 1 at 3.27 Å)"}, "lowest_mixture_of_other_formulas": [{"formula": "LaCu", "space_group": "Pnma", "share_of_atoms": 0.75, "formation_energy_eV_per_atom": -0.162, "structure_is_from": "the Materials Project"}, {"formula": "LaAg", "space_group": "Pnma", "share_of_atoms": 0.25, "formation_energy_eV_per_atom": -0.268, "structure_is_by_analogy": true}], "energy_above_that_mixture_meV_per_atom": 24}, "structure": {"cell": {"a": 4.089, "b": 4.69, "c": 10.827}, "sites": [["La", "1a", 0, 0, 0], ["La", "1b", 0, 0.5, 0.2961], ["La", "1c", 0.5, 0, 0.503], ["La", "1d", 0.5, 0.5, 0.7758], ["Cu", "1a", 0, 0, 0.7029], ["Cu", "1b", 0, 0.5, 0.5807], ["Cu", "1c", 0.5, 0, 0.2141], ["Ag", "1d", 0.5, 0.5, 0.078]], "relaxed_in": "r²SCAN", "before_relaxation": {"source": "a calculated one from the Alexandria database", "space_group": "Pmm2", "cell": {"a": 4.059, "b": 4.692, "c": 10.961}, "sites": [["La", "1a", 0, 0, 0], ["La", "1b", 0, 0.5, 0.2977], ["La", "1c", 0.5, 0, 0.5046], ["La", "1d", 0.5, 0.5, 0.7788], ["Cu", "1a", 0, 0, 0.7074], ["Cu", "1b", 0, 0.5, 0.5808], ["Cu", "1c", 0.5, 0, 0.2171], ["Ag", "1d", 0.5, 0.5, 0.078]]}}, "notes_on_the_results": {"notes": ["The magnetic order is undecided, since the lowest states are too close to rank with confidence. DFT often gives a metal weak moments that the real one lacks, so this one's may not be real."]}, "run_times": {"relaxation_and_ground_state": ["The learned potential PET-MAD, first guess at the structure, which DFT may not use (8 atoms): 17 s on 4 vCPUs (AMD EPYC).", "r²SCAN single point, 12 runs (8 atoms): from 19 s (168 k-points, light settings) to 1.9 min (168 k-points, spin-polarised, light settings) on 4 vCPUs (AMD EPYC), summing to 15 min.", "r²SCAN single point (8 atoms, 432 k-points, spin-polarised): 47 s on 16 vCPUs (AMD EPYC).", "r²SCAN relaxation, 2 runs (8 atoms): 29 s (432 k-points, 6 steps) and 78 s (196 k-points, spin-polarised, 7 steps) on 16 vCPUs (AMD EPYC).", "r²SCAN single point with band energies (8 atoms, 432 k-points, bands at 219 k-points, spin-polarised): 73 s on 16 vCPUs (AMD EPYC).", "Together these used 2.1 vCPU-hours."]}}